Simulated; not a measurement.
{"material": "Fm-3m Co₂MnSn(111) on P6₃/mmc Cr₂AlC(0001)", "family": "joints between two conductors", "design": {"substrate": "Cr2AlC", "film": "Co2MnSn", "fit": 1}, "method": "Our DFT code. r²SCAN+rVV10 with PAW at 480 eV and a dipole correction, on two stoichiometric slabs that meet at one interface, in vacuum. Each slab is about 12 Å thick. The learned potential PET-MAD, with D3, thins the strained film, relaxes each slab's far face, and searches the placings of a few stored endings. It moves a magnetic metal, and some other magnets, only as a whole, and those thin as a usual metal does. For up to three pairs of endings, DFT then relaxes up to 6 Å on each side of the interface, with the rest of the film rigid, and the same atoms of each slab alone. The values are those of the pair with the highest work of separation less the cost of its two cuts, which is the potential's less what the bare slabs gain in DFT. The crystals were relaxed once beforehand in VASP's r²SCAN+rVV10, and PET-MAD ranked their faces.", "check_against_measurements": {"summary": "The works were compared with published values for 30 pairs. The 6 pairs of solid elements, whose values rest on estimated surface energies, were 0.27 J/m² off (root mean square), but the 24 of a metal on a carbide, nitride or boride, mostly measured as liquid drops and then raised by 28% (the median by which the solid metals' calculated surface energies exceed their liquids' measured surface tensions), were 1.3 J/m² too high on average, and their differences hardly beat predicting none (1.15 against 1.26 J/m²). The work functions of 41 faces, nearly all of elements, were 0.31 eV off, and 0.11 eV too low on average. Works between other compounds, and the distance, are unchecked. About a fifth of the library was added after this comparison: most of its magnets, ordered alloys and semimetals, every crystal of over 24 atoms, and those with Pr, Nd or a noble gas.", "properties": {"work of separation": {"bar": "missed, with an error in a change of 1.18 J/m², against a bar of 0.45 and 1.44 for predicting no change", "least_change_taken_as_resolved": "1.45 J/m²"}, "contact potential": {"bar": "missed, with an error in a change of 0.41 eV, against a bar of 0.30 and 0.82 for predicting no change", "least_change_taken_as_resolved": "0.45 eV"}}}, "no_result": "The electrons did not reach self-consistency.", "run_times": ["structure search with the learned potential PET-MAD and D3 (104 atoms): 198 s on 16 vCPUs (AMD EPYC).", "r²SCAN+rVV10 relaxation of a slab in our DFT code, with no result, 2 runs: 10,807 to 21,394 s each on 16 vCPUs (AMD EPYC, Intel Xeon).", "r²SCAN+rVV10 relaxation of a slab in our DFT code, 3 runs (48 to 56 atoms): 61 to 1,156 s each on 16 vCPUs (AMD EPYC).", "r²SCAN+rVV10 single point of a slab in our DFT code, 3 runs (48 to 56 atoms): 44 to 299 s each on 16 vCPUs (AMD EPYC, Intel Xeon)."]}